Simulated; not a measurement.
{"formula": "Mn2Al13", "space_group": "P-1", "property": "magnetic moments under pressure", "method": {"name": "r²SCAN, from cells of slightly less and more volume with the shape and atoms relaxed, at 0 K", "program": "dft", "known_error": "In our tests of r²SCAN on three strongly magnetic metals, the net moment's fall with pressure was within 12% of the measured one in two of them, but three times too small in YFe₂, and in 29 crystals whose d ln m/d ln V was 1 or more, another meta-GGA found no magnetic order in half, and typically differed by a factor of two in the rest."}, "notes": ["The remaining notes are on the crystal's structure and ground state.", "r²SCAN can give a metal moments that are too large, or that the real one lacks, and can choose the wrong order."], "structure": {"cell": {"a": 4.904, "b": 6.895, "c": 7.454, "alpha": 73.02, "beta": 88.75, "gamma": 76.1}, "sites": [["Mn", "2i", 0.1771, 0.3201, 0.9459], ["Al", "1a", 0, 0, 0], ["Al", "2i", 0.0292, 0.7169, 0.3533], ["Al", "2i", 0.1651, 0.3323, 0.2803], ["Al", "2i", 0.2807, 0.9121, 0.5468], ["Al", "2i", 0.3167, 0.6705, 0.9355], ["Al", "2i", 0.4018, 0.4756, 0.6631], ["Al", "2i", 0.4822, 0.9668, 0.1871]], "relaxed_in": "r²SCAN", "starting_structure": "a calculated one from the Alexandria database"}, "values": {"log_moment_slope_with_log_volume": 3.12, "hydrostatic_bulk_modulus_GPa": 85.0}, "ground_state": {"method": "r²SCAN", "program": "dft", "energy_above_hull_meV_per_atom": 62, "magnetic_order": "antiferromagnetic"}, "notes_on_the_results": {"notes": ["With 2% less and more volume (steps of 0.02 in ln V), and the shape and atoms relaxed, in the same magnetic order, the pressure changes by +1.78 and −1.62 GPa, which is a bulk modulus of 85.0 GPa. Each 1% of volume changes a by 0.32%, b by 0.32% and c by 0.42%, and the angles too.", "The integral of the spin density's size, which is 0.41 μB per atom, changes by −6.54% when squeezed and by +5.93% when stretched, so d ln m/d ln V is 3.12."]}, "run_times": {"this_property": ["r²SCAN relaxation in a fixed cell, 11 runs (30 atoms, 210 k-points, spin-polarised): from 52 s (1 step) to 3.3 min (4 steps) on 16 vCPUs (AMD EPYC), summing to 16 min."]}}